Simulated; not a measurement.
{"formula": "Mg5Pt6Sn", "space_group": "Cmmm", "property": "optical response and colour of a metal", "method": {"name": "r²SCAN", "program": "dft", "known_error": "In our tests on 21 metals, its reflectance near 633 nm missed the measured one by 4 percentage points in the median, but by 19 to 28 in copper, TiN and AuAl₂, and in an earlier test by 38 in VN."}, "notes": ["The spectrum is that of independent particles, without local fields or spin–orbit coupling. The free electrons' damping isn't calculated, but taken as 0.1 eV. The transitions between bands are smeared by 0.1 eV, and their lifetimes, which would smooth peaks and dips, are left out.", "A reflectance is a flat surface's at normal incidence, and the colour is that of its mirror reflection in daylight. They and ε are means over polarisations. The film is free-standing and has that mean ε, and the sunlight is AM1.5G. The sphere is far smaller than the wavelength, and a value for a range is a mean over photon energy.", "The lowest plasmon is taken as the first energy at which ε₁ rises through zero with an ε₂ under 2, or under 5 if that zero is sharp. The strongest peak of energy loss can lie far higher. Over 8 eV ε₁ often grazes zero, so the plasmon can be many eV wide, and another zero could have counted. Its energy hasn't been tested against measurement."], "values": {"unscreened_plasma_energy_of_free_electrons_eV": 6.31, "least_unscreened_plasma_energy_over_polarisations_eV": 5.23, "polarisation_of_plasmon_and_onset": "along c", "lowest_plasmon_eV": 17.36, "interband_onset_eV": null, "reflectance_percent": {"450 nm": 55, "550 nm": 54, "633 nm": 60, "650 nm": 62}, "permittivity_at_633_nm": {"ε1": -5.8, "ε2": 14}, "interband_ε2": {"0.5 eV": 51, "0.75 eV": 33, "1 eV": 24, "1.25 eV": 20, "1.5 eV": 16, "2 eV": 13, "3 eV": 11, "5 eV": 5.6}, "plasmonic_quality_−ε1/ε2_at_633_nm": 0.42, "colour_CIELAB": {"L*": 79, "a*": 2, "b*": 0, "C*": 2}, "sunlight_absorbed_by_an_opaque_piece_percent": 33, "daylight_through_a_10_nm_film_percent": 29, "width_of_hyperbolic_range_eV": 0.0, "absorption_of_a_small_sphere_in_water_um2_per_um3": {"400 to 700 nm": 19, "700 to 1350 nm": 4.8}, "mean_interband_ε2_from_800_to_2500_nm": 27}, "structure": {"cell": {"a": 4.186, "b": 12.546, "c": 7.25}, "sites": [["Mg", "2a", 0, 0, 0], ["Mg", "4i", 0, 0.3332, 0], ["Mg", "4j", 0, 0.3303, 0.5], ["Pt", "4l", 0, 0.5, 0.2483], ["Pt", "8n", 0, 0.1675, 0.2491], ["Sn", "2d", 0, 0, 0.5]], "relaxed_in": "r²SCAN", "starting_structure": "a calculated one from the Alexandria database"}, "ground_state": {"method": "r²SCAN", "program": "dft", "energy_above_hull_meV_per_atom": 23, "magnetic_order": "none"}, "notes_on_the_results": {"notes": ["The free electrons' plasma energy is 6.31 eV (5.5 along a, 5.2 along b and 7.8 along c). The plasmon is given for light polarised along c, where the crystal conducts best. That polarisation's ε₁ first rises through zero at 7.87 eV, but with an ε₂ of 3.2 that is too damped to count as a plasmon. With such a loss a zero counts only if its width is under a fifth of its energy, and this one's width is 5.59 eV. The lowest zero that is sharp, or has little loss, is the plasmon at 17.36 eV.", "For light polarised along c, the ε₂ of the transitions between bands is already over 1 at 0.3 eV, the lowest energy that is looked at, so no onset is given. A clear window, in which it stays under 1 just above the plasmon, is looked for only where the plasmon lies under 5 eV.", "At 633 nm, by axis, ε is −3.5 + 16i along a, −4.8 + 17i along b and −9.1 + 9.0i along c. Depending on the polarisation, it reflects 55% along a, 57% along b and 67% along c, a contrast of 12 points.", "The absorption of a small sphere of it in water has no strong, clear peak between 0.5 and 5 eV, but rises to 78 μm² per μm³ by 5 eV. The sphere's plasmon needs ε₁ near −3.5 and a small ε₂.", "From 7.87 eV to 8 eV, the highest that is looked at, ε₁ is negative for one polarisation and positive for another. But to count as hyperbolic it has to be larger in size than ε₂ in both, and no such range is 0.05 eV wide. Within that stretch it comes nearest at 7.94 eV, where ε is 0.03 + 3.2i along a, −0.10 + 3.3i along b and 0.11 + 3.2i along c."]}, "run_times": {"this_property": ["r²SCAN single point with independent-particle optics (12 atoms, 324 k-points, 176 bands, k·p interpolation between the k-points): 3.5 min on 4 vCPUs (AMD EPYC)."]}}